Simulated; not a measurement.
{"formula": "Rb7AuO2I2", "space_group": "Imm2", "property": "Bader charges", "method": {"name": "r²SCAN+rVV10, with Bader's analysis of the density", "program": "our DFT code", "known_error": "In our tests on over 100 crystals, our DFT code's and VASP's mean charges of an element differed by 0.01 e in the median, and by about 0.3 e at most, in perchlorates, where our DFT code's match a calculation with all the electrons."}, "notes": ["A Bader charge is not an oxidation state: in a salt it's usually smaller, and in an alloy it also counts how the atoms share the space.", "Our own script averages the atoms' charges, and gives any maximum of the density on a bond between two like atoms of a non-metal or metalloid to those atoms.", "The values leave out spin–orbit coupling."], "caution": "The crystal's structure or ground state is in some doubt; see the notes after the results.", "values": {"mean_charges_e": {"Rb": 0.78, "Au": -0.82, "O": -1.49, "I": -0.82}, "mean_basin_volumes_Å3": {"Rb": 30.9, "Au": 49.2, "O": 25.7, "I": 62.0}}, "structure": {"cell": {"a": 4.745, "b": 26.548, "c": 7.412}, "sites": [["Rb", "2a", 0, 0, 0], ["Rb", "4d", 0, 0.0784, 0.4564], ["Rb", "4d", 0, 0.198, 0.171], ["Rb", "4d", 0, 0.3893, 0.4409], ["Au", "2b", 0, 0.5, 0.1562], ["O", "4d", 0, 0.0976, 0.1214], ["I", "4d", 0, 0.1994, 0.6708]], "relaxed_in": "r²SCAN+rVV10", "starting_structure": "a calculated one from the Alexandria database"}, "ground_state": {"method": "r²SCAN+rVV10", "program": "our DFT code", "energy_above_hull_meV_per_atom": 103, "magnetic_order": "none"}, "notes_on_the_results": {"notes": ["The basins leave out 6% of the cell, where the density is under 0.001 electrons per bohr³.", "The remaining notes are on the crystal's structure and ground state.", "In our tests on compounds of Rh, Ir, Pd, Pt or Au with oxygen or a halogen, so narrow a gap in r²SCAN+rVV10 was typically 45 to 65% narrower than HSE06's, which may itself be too wide."]}, "run_times": {"this_property": ["Our DFT code, r²SCAN+rVV10 single point with Bader charges (12 atoms, 96 k-points): 73 s on 4 vCPUs (Intel Xeon)."]}}